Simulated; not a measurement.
{"formula": "Ba2Pt7Ga12", "space_group": "P-6", "property": "Bader charges", "method": {"name": "r²SCAN, with Bader's analysis of the density", "program": "our DFT code", "known_error": "In our tests on over 100 crystals, our DFT code's and VASP's mean charges of an element differed by 0.01 e in the median, and by about 0.3 e at most, in perchlorates, where our DFT code's match a calculation with all the electrons."}, "notes": ["Sites are numbered by element in the order of the structure's list, and are given only where an element's atoms differ by 0.05 e or more.", "A Bader charge is not an oxidation state: in a salt it's usually smaller, and in an alloy it also counts how the atoms share the space.", "Our own script averages the atoms' charges, and gives any maximum of the density on a bond between two like atoms of a non-metal or metalloid to those atoms.", "Electrons between the atoms, as in an electride, count as an atom's unless the density has a maximum there.", "The values leave out spin–orbit coupling."], "values": {"mean_charges_e": {"Ba": 1.26, "Pt": -1.28, "Ga": 0.53}, "charges_of_unlike_sites_e": {"Pt1": -1.14, "Pt2": -1.22, "Pt3": -1.38, "Ga1": 0.43, "Ga2": 0.6, "Ga3": 0.47, "Ga4": 0.63}, "mean_basin_volumes_Å3": {"Ba": 23.4, "Pt": 23.4, "Ga": 14.1}}, "structure": {"cell": {"a": 10.197, "c": 4.213}, "sites": [["Ba", "1a", 0, 0, 0], ["Ba", "1d", "1/3", "2/3", 0.5], ["Pt", "1e", "2/3", "1/3", 0], ["Pt", "3j", 0.023, 0.4416, 0], ["Pt", "3k", 0.2558, 0.2471, 0.5], ["Ga", "3j", 0.1381, 0.7445, 0], ["Ga", "3j", 0.3771, 0.2023, 0], ["Ga", "3k", 0.0201, 0.2785, 0.5], ["Ga", "3k", 0.5419, 0.4195, 0.5]], "relaxed_in": "r²SCAN", "starting_structure": "a calculated one from the Alexandria database"}, "ground_state": {"method": "r²SCAN", "program": "our DFT code", "energy_above_hull_meV_per_atom": 27, "magnetic_order": "none"}, "run_times": {"this_property": ["Our DFT code, r²SCAN single point with Bader charges (21 atoms, 300 k-points): 31 s on 16 vCPUs (AMD EPYC)."]}}